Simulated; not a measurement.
{"material": "amorphous SiO₂/largely crystalline HfO₂ with an oxide layer of 50% Be and 50% In", "family": "dipole layers between amorphous silica and largely crystalline hafnia", "design": {"dopant": "Be", "codopant": "In", "share": 50}, "added_cations_1e14_per_cm2": {"Be": 3.63, "In": 3.63}, "method": "Learned potentials made this structure. NEP89 quenched the two films, and PET-MAD relaxed them, and then, with every mass set to 25 u, melted the middle of the stack at 5000 K, held it at 3200 K for 4.5 ps, cooled it to 1400 K in 9 ps and then to 100 K, and relaxed it. r²SCAN at 500 eV (PAW, Γ point, dipole correction) then relaxed it for up to 12 steps, towards 0.12 eV/Å. Atoms tagged 0 stayed where the potentials put them, and those tagged 2 moved as one body. The undoped stacks' and crystalline oxides' values were calculated beforehand in the DFT code, with the same PAW files. A threshold shift is the vacuum step of a blank, which is the same stack with a layer of HfO₂, less this stack's.", "check_against_measurements": "This method missed its check: for six elements, differences between mean shifts were 0.32 V off, where 0.25 was allowed and predicting no change gives 0.44. That supports a large change's direction, and not its size. The other quantities are unchecked. No measured shift was compared for Be. No measured shift was compared for In.", "limits": "There is no silicon channel, gate metal or fixed charge, and the layer was put at the interface by hand. The potentials have no explicit long-range electrostatics. PET-MAD's energies favour large dipoles more than r²SCAN's do, so it probably exaggerates differences between layers. The slab's free faces can set its gap. The melt's height is fixed by an assumed volume for each oxide, which the added thickness mostly repeats.", "note": "This is one small glass. Its step scatters from glass to glass by 0.6 to 1.2 V, depending on the layer, so only the mean of many is a prediction. A state's shares are as the DFT code divides it among the atoms, and another division would give other shares.", "zero_of_the_shifts": "The blank only adds HfO₂ to HfO₂, which should shift nothing, yet its vacuum step lies 0.26 ± 0.05 V from that of the stack with no layer, for an unknown cause. So the zero of these shifts is unsure by about that much, and those from the blank were mostly more negative than the measured ones. This layer's mean shift is negative from the blank and positive from the stack with no layer, so the calculation doesn't show which way it moves a threshold.", "threshold_shift_of_all_cells_V": {"mean": -0.078, "standard_error": 0.077, "cells": 125, "mean_from_the_stack_with_no_layer": 0.182}, "r2SCAN": {"vacuum_step_hafnia_less_silica_eV": -2.296, "slab_gap_eV": 3.786, "highest_filled_state_shares": {"O": 0.95, "Si": 0.03, "Hf": 0.0, "Be": 0.01, "In": 0.01}, "lowest_empty_state_shares": {"O": 0.52, "Si": 0.05, "Hf": 0.06, "Be": 0.01, "In": 0.36}, "threshold_shift_V": 0.401, "largest_force_left_eV_per_angstrom": 0.115, "dopants": {"Be": {"effective_coordination_number": 3.14, "oxygen_bond_angstrom": 1.575, "share_of_its_oxygens_on_Si": 0.62, "share_of_its_oxygens_on_Hf": 0.46}, "In": {"effective_coordination_number": 5.2, "oxygen_bond_angstrom": 2.134, "share_of_its_oxygens_on_Si": 0.55, "share_of_its_oxygens_on_Hf": 0.6}}, "Si_O_Si_bridges": 36, "oxygens_on_one_Si": 25, "O_O_bonds": 0}, "structure_from_the_learned_potentials": {"cell_angstrom": [10.5, 10.5, 28.0], "elements": "O O O O Si Si O Si Si Si Si O O Si O O O O Si O O O Si O O O Si Si O Si Si Si Si O O O O Si O O O Si O Si O O O O Si O O O O O O Si Si O Si O O O O O Si O O O O Si O O Hf O O O O O O O O O O O O O O Hf O Hf O Hf O O Hf O O O O O Hf Hf O Hf O O O O O Hf O Hf Hf Hf O Hf O Hf O Hf O O O O O O Hf Hf Hf O Hf O O O Hf Hf Hf O O O O Hf Hf O O O Be In Be O In In Be O O O O In O O Be O", "tags": "111001101011111101001001001001000101011101111011100000110100111010100101112111121122211222112212121121212222222112221212121211122212112121121112111111111111111111", "positions_angstrom": [[3.034, 3.178, 12.968], [0.616, 9.53, 11.946], [2.055, 6.312, 15.239], [1.158, 9.436, 7.121], [10.282, 9.322, 7.928], [9.855, 4.274, 15.999], [3.145, 0.901, 17.358], [3.871, 9.848, 6.436], [3.145, 2.201, 14.322], [7.702, 5.45, 6.387], [3.0, 0.789, 8.894], [4.494, 7.294, 10.958], [1.964, 2.181, 8.614], [10.364, 9.479, 13.369], [5.674, 1.109, 16.846], [1.983, 2.63, 15.382], [6.388, 6.367, 6.188], [2.276, 0.152, 10.19], [8.786, 3.986, 8.78], [4.925, 8.612, 6.266], [10.374, 4.133, 9.111], [4.45, 1.598, 8.757], [5.206, 7.167, 6.949], [0.985, 9.725, 14.546], [5.641, 7.363, 8.514], [8.546, 9.056, 5.348], [4.674, 8.168, 12.347], [4.771, 2.083, 7.244], [7.656, 3.997, 5.653], [1.45, 3.675, 9.211], [1.164, 9.407, 5.51], [3.706, 4.853, 7.844], [9.131, 0.048, 5.751], [4.699, 5.082, 9.144], [3.899, 6.18, 6.908], [7.973, 3.676, 10.191], [9.299, 10.493, 7.38], [6.955, 4.494, 11.235], [7.224, 1.131, 11.832], [5.379, 7.21, 13.493], [9.624, 7.906, 7.467], [0.69, 10.359, 10.553], [1.201, 5.117, 13.001], [7.407, 9.446, 17.876], [4.649, 1.46, 11.979], [0.422, 7.996, 5.102], [0.422, 2.558, 12.856], [6.702, 5.96, 10.561], [5.341, 6.447, 9.82], [3.931, 3.467, 7.012], [6.352, 2.299, 7.112], [4.395, 0.877, 6.201], [0.125, 0.099, 5.044], [2.744, 9.601, 5.251], [5.804, 5.906, 19.15], [5.858, 1.584, 15.29], [9.46, 7.758, 5.832], [1.799, 3.673, 10.797], [7.792, 2.586, 6.458], [8.871, 6.288, 5.611], [7.759, 4.632, 12.646], [5.485, 3.982, 11.709], [9.441, 0.325, 13.567], [8.246, 1.367, 5.468], [5.866, 0.542, 12.44], [8.867, 2.793, 7.669], [10.298, 1.178, 10.5], [2.251, 5.004, 8.543], [7.91, 5.144, 7.993], [1.494, 3.694, 12.385], [3.472, 9.816, 8.024], [0.079, 9.304, 9.48], [1.969, 2.527, 17.529], [4.093, 7.105, 17.082], [1.504, 9.448, 22.953], [3.283, 5.937, 19.286], [7.276, 6.307, 15.538], [3.332, 8.482, 13.28], [5.94, 9.803, 18.7], [6.746, 5.949, 22.956], [3.349, 9.388, 19.04], [3.202, 2.555, 19.27], [1.818, 7.697, 21.136], [9.561, 9.452, 22.903], [9.558, 5.957, 22.911], [1.179, 7.824, 17.469], [7.103, 2.566, 15.475], [5.599, 0.7, 22.524], [4.348, 4.207, 20.943], [8.19, 5.953, 21.434], [6.672, 7.834, 17.873], [2.007, 9.646, 17.389], [4.348, 0.7, 20.938], [7.074, 4.202, 21.14], [7.252, 5.928, 17.679], [7.073, 0.701, 21.14], [3.104, 9.077, 15.754], [4.304, 5.96, 22.901], [9.662, 2.869, 15.354], [9.549, 8.139, 13.705], [5.602, 4.201, 22.528], [4.597, 0.819, 18.74], [7.072, 7.701, 21.142], [4.826, 7.727, 18.819], [1.822, 0.7, 21.136], [9.601, 0.701, 20.95], [9.56, 2.451, 22.905], [6.747, 9.451, 22.956], [1.819, 4.204, 21.13], [2.936, 9.449, 21.42], [4.305, 9.452, 22.893], [9.833, 0.76, 18.802], [3.781, 7.229, 15.028], [0.356, 0.699, 22.531], [9.6, 4.204, 20.951], [5.598, 7.7, 22.528], [4.564, 2.647, 15.06], [0.356, 4.2, 22.532], [4.634, 5.275, 15.021], [0.354, 7.698, 22.534], [0.577, 5.902, 19.161], [1.503, 5.946, 22.954], [8.509, 9.214, 19.155], [1.503, 2.453, 22.947], [0.612, 0.782, 17.023], [5.77, 2.479, 19.017], [7.206, 2.494, 17.536], [2.939, 5.951, 21.423], [8.188, 9.451, 21.432], [4.306, 2.452, 22.892], [9.906, 4.289, 18.949], [6.747, 2.451, 22.952], [8.069, 0.625, 17.764], [5.921, 4.272, 17.188], [8.191, 2.451, 21.43], [10.174, 7.713, 18.893], [2.938, 2.452, 21.418], [8.501, 2.607, 19.249], [0.512, 2.481, 18.966], [9.601, 7.698, 20.95], [8.438, 5.779, 19.352], [4.599, 4.275, 18.889], [8.76, 7.575, 15.445], [4.348, 7.7, 20.94], [2.98, 0.68, 14.022], [0.53, 9.642, 19.013], [0.93, 5.744, 14.332], [0.344, 1.327, 14.815], [4.61, 4.177, 16.085], [0.634, 4.279, 17.092], [9.1, 1.758, 12.018], [6.334, 5.34, 13.899], [4.445, 2.918, 11.977], [8.635, 4.287, 17.185], [5.923, 0.515, 14.115], [7.979, 9.172, 16.323], [9.149, 7.014, 17.317], [2.113, 5.977, 17.453], [5.547, 9.486, 12.022], [3.378, 4.118, 17.186], [2.645, 9.692, 14.304], [9.998, 5.613, 15.099]]}, "structure_after_r2SCAN": {"cell_angstrom": [10.5, 10.5, 28.0], "elements": "O O O O Si Si O Si Si Si Si O O Si O O O O Si O O O Si O O O Si Si O Si Si Si Si O O O O Si O O O Si O Si O O O O Si O O O O O O Si Si O Si O O O O O Si O O O O Si O O Hf O O O O O O O O O O O O O O Hf O Hf O Hf O O Hf O O O O O Hf Hf O Hf O O O O O Hf O Hf Hf Hf O Hf O Hf O Hf O O O O O O Hf Hf Hf O Hf O O O Hf Hf Hf O O O O Hf Hf O O O Be In Be O In In Be O O O O In O O Be O", "tags": "111001101011111101001001001001000101011101111011100000110100111010100101112111121122211222112212121121212222222112221212121211122212112121121112111111111111111111", "positions_angstrom": [[3.287, 3.061, 12.89], [0.856, 9.435, 11.891], [2.47, 6.184, 15.229], [1.158, 9.436, 7.121], [10.282, 9.322, 7.928], [10.351, 4.044, 15.978], [3.681, 0.759, 17.315], [3.871, 9.848, 6.436], [3.478, 2.09, 14.235], [7.702, 5.45, 6.387], [3.009, 0.79, 8.856], [4.616, 7.208, 10.962], [1.954, 2.15, 8.558], [10.635, 9.321, 13.314], [6.172, 1.03, 16.761], [2.403, 2.582, 15.361], [6.388, 6.367, 6.188], [2.374, 0.158, 10.186], [8.786, 3.986, 8.78], [4.925, 8.612, 6.266], [10.385, 4.113, 9.122], [4.45, 1.598, 8.757], [5.206, 7.167, 6.949], [1.261, 9.399, 14.504], [5.641, 7.363, 8.514], [8.546, 9.056, 5.348], [4.931, 8.08, 12.304], [4.771, 2.083, 7.244], [7.656, 3.997, 5.653], [1.462, 3.647, 9.184], [1.164, 9.407, 5.51], [3.706, 4.853, 7.844], [9.131, 0.048, 5.751], [4.734, 5.047, 9.128], [3.899, 6.18, 6.908], [7.992, 3.601, 10.144], [9.299, 10.493, 7.38], [7.105, 4.479, 11.199], [7.531, 0.99, 11.862], [5.699, 7.142, 13.436], [9.624, 7.906, 7.467], [0.805, 10.335, 10.545], [1.625, 5.101, 12.932], [7.934, 9.3, 17.798], [4.948, 1.384, 12.107], [0.422, 7.996, 5.102], [0.649, 2.596, 12.973], [6.804, 5.918, 10.501], [5.421, 6.391, 9.787], [3.931, 3.467, 7.012], [6.352, 2.299, 7.112], [4.395, 0.877, 6.201], [0.125, 0.099, 5.044], [2.744, 9.601, 5.251], [6.355, 5.743, 19.081], [6.255, 1.46, 15.188], [9.46, 7.758, 5.832], [1.892, 3.578, 10.753], [7.792, 2.586, 6.458], [8.871, 6.288, 5.611], [8.036, 4.614, 12.533], [5.684, 3.952, 11.768], [9.811, 0.217, 13.616], [8.246, 1.367, 5.468], [6.165, 0.406, 12.436], [8.867, 2.793, 7.669], [10.45, 1.172, 10.608], [2.251, 5.004, 8.543], [7.91, 5.144, 7.993], [1.748, 3.639, 12.353], [3.472, 9.816, 8.024], [0.111, 9.337, 9.475], [2.498, 2.371, 17.471], [4.588, 7.061, 17.019], [2.093, 9.306, 22.883], [3.858, 5.81, 19.215], [7.717, 6.186, 15.495], [3.623, 8.391, 13.262], [6.471, 9.678, 18.59], [7.335, 5.808, 22.885], [3.908, 9.256, 19.028], [3.774, 2.419, 19.209], [2.407, 7.556, 21.066], [10.15, 9.311, 22.833], [10.147, 5.815, 22.84], [1.726, 7.675, 17.471], [7.514, 2.445, 15.276], [6.188, 0.558, 22.454], [4.937, 4.066, 20.873], [8.779, 5.812, 21.364], [7.226, 7.686, 17.862], [2.542, 9.498, 17.42], [4.937, 0.558, 20.868], [7.663, 4.06, 21.07], [7.775, 5.787, 17.615], [7.662, 0.56, 21.069], [3.479, 8.988, 15.69], [4.893, 5.818, 22.831], [10.101, 2.518, 15.643], [9.764, 7.994, 13.548], [6.191, 4.06, 22.457], [5.159, 0.705, 18.669], [7.661, 7.56, 21.072], [5.365, 7.582, 18.758], [2.41, 0.558, 21.066], [10.19, 0.56, 20.879], [10.149, 2.31, 22.834], [7.336, 9.31, 22.886], [2.408, 4.062, 21.06], [3.525, 9.308, 21.35], [4.894, 9.311, 22.823], [10.366, 0.611, 18.717], [4.169, 7.148, 14.985], [0.945, 0.558, 22.46], [10.189, 4.062, 20.88], [6.187, 7.559, 22.458], [4.936, 2.471, 14.935], [0.945, 4.059, 22.461], [5.024, 5.175, 14.997], [0.943, 7.557, 22.464], [1.126, 5.743, 19.113], [2.092, 5.805, 22.884], [9.049, 9.085, 19.072], [2.092, 2.312, 22.877], [1.163, 0.591, 16.984], [6.365, 2.345, 18.916], [7.769, 2.339, 17.364], [3.528, 5.81, 21.352], [8.777, 9.31, 21.362], [4.895, 2.311, 22.822], [10.44, 4.138, 18.881], [7.336, 2.31, 22.881], [8.594, 0.47, 17.661], [6.422, 4.132, 17.078], [8.78, 2.31, 21.36], [10.695, 7.544, 18.822], [3.526, 2.311, 21.348], [9.057, 2.454, 19.147], [1.065, 2.326, 18.91], [10.19, 7.557, 20.88], [9.013, 5.674, 19.28], [5.163, 4.108, 18.815], [9.212, 7.422, 15.36], [4.937, 7.558, 20.87], [3.038, 0.586, 13.995], [1.049, 9.493, 18.993], [1.372, 5.591, 14.312], [0.835, 1.107, 14.796], [5.077, 4.076, 16.042], [1.133, 4.141, 17.054], [9.346, 1.736, 12.19], [6.697, 5.285, 13.871], [4.704, 2.838, 11.998], [9.12, 4.177, 17.132], [6.237, 0.294, 14.104], [8.44, 9.011, 16.232], [9.699, 6.872, 17.211], [2.627, 5.823, 17.42], [5.801, 9.389, 11.942], [3.885, 3.981, 17.146], [2.898, 9.516, 14.261], [10.448, 5.324, 15.008]]}, "run_times": ["melt and quench of 2 cells with the learned potential PET-MAD, 64 runs (162 atoms): 2,107 to 5,176 s each on 4 vCPUs (AMD EPYC, Intel Xeon).", "r²SCAN relaxation, 128 runs (162 atoms): 114 to 849 s each on 16 vCPUs (AMD EPYC, Intel Xeon).", "HSE06 single point, 4 runs (162 atoms): 663 to 802 s each on 16 vCPUs (Intel Xeon)."]}